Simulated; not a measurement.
{"material": "CuAu(101) on Zr-ended CaZrO₃(010) (orthorhombic perovskite structure)", "family": "metal films on oxides and halides", "design": {"metal": "CuAu(101)", "substrate": "CaZrO3(010):Zr"}, "interface": "CuAu(101) on Zr-ended CaZrO₃(010) (orthorhombic perovskite structure)", "metal_structure": "L1₀", "model": "A clean film on a clean face, at 0 K. It is strained to a common cell with at least six of its atoms to a layer, and never to a smaller one or a multiple of that, even where the two lattices match, so it usually meets the face at many different sites. The work of adhesion is the work to part them, or twice the metal's surface energy if that is less. The contact angle follows from it by the Young–Dupré equation.", "method": "r²SCAN+rVV10 with PAW at 450 eV, in the DFT code. The learned potential PET-MAD searched for the face's reconstruction and the film's placing, and DFT relaxed the lowest that it found, with the ceramic's lower half held and the film's outer layers rigid. There is no dipole correction. Each material's crystal and surface energy, and an insulator's band edges, were calculated once beforehand, and aren't among this design's timed runs.", "check_against_measurements": {"summary": "The work of adhesion was compared with published wetting, mostly read at second hand (Harding 1970, Ogino 1973, Li 1992, Gladkikh 2015, and others). Nearly all is of liquid drops, whose works were divided by 0.78, the median ratio of the liquids' measured tensions to the calculated surface energies. On 46 pairs, changes were 0.73 J/m² off, against 0.84 for predicting none, but changes of substrate alone were no better than predicting none, and Fe, Co and Ni on silica came out about 1 J/m² too low. So the least change is supported only for a change of metal. A single contact angle, fitted to all pairs, does better, at 0.60. Pairs that reacted in the laboratory were left out, though some are allowed here, such as Ti on MgO. The angle was not scored, and the height and the barrier are unchecked. Three pairs that were found later, on Y₂O₃ and BaTiO₃, were missed by 0.4 to 0.6 J/m², and leave those figures nearly as they are. Only 16 of the listed crystals were compared, so the rest are unchecked, as are films of Sb, Bi and compounds.", "properties": {"work of adhesion": {"bar": "missed, with an error in a change of 0.73 J/m² where at most 0.45 was allowed, and 73% of signs right where 80% were needed", "least_change_taken_as_resolved": "0.8 J/m²"}}, "failed": {"a work of adhesion's change between two substrates": "an error in a change of 0.68 J/m², against a bar of 0.45 and 0.60 for predicting no change"}}, "known_limit": "The work to part is the strained film's, while the metal's surface energy is the unstrained one. The contact angle, the cap on the work of adhesion and any interface energy therefore mix the two, and may be biased where the strain changes the film's area by over 5%, as it does in this cell. The size of that bias wasn't calculated.", "warnings": ["This face's ending names its highest atoms, or an ionic crystal's highest cation, which needn't make up its whole outer plane.", "The film is perfectly ordered, and none of its elements is let gather at a face. Its contact angle is only formal."], "work_of_adhesion_J_per_m2": 1.13, "work_to_part_J_per_m2": 1.13, "work_to_part_before_sides_relax_J_per_m2": 1.42, "work_to_part_by_PET_MAD_J_per_m2": 0.76, "given_back_as_sides_relax_J_per_m2": {"film": 0.13, "ceramic": 0.16}, "contact_angle_degrees": 101, "metal_surface_energy_J_per_m2": 1.41, "ceramic_surface_energy_mean_of_both_faces_J_per_m2": 1.48, "first_layer_above_highest_ceramic_atom_angstrom": 2.1, "first_layer_to_nearest_ceramic_atom": {"Au–Ca": {"least_angstrom": 4.69, "mean_angstrom": 4.85, "film_atoms": 7, "film_atoms_near_the_least": 5, "near_means_within_angstrom": 0.35}, "Au–O": {"least_angstrom": 2.41, "mean_angstrom": 2.97, "film_atoms": 7, "film_atoms_near_the_least": 2, "near_means_within_angstrom": 0.35}, "Au–Zr": {"least_angstrom": 2.92, "mean_angstrom": 3.17, "film_atoms": 7, "film_atoms_near_the_least": 5, "near_means_within_angstrom": 0.35}, "Cu–Ca": {"least_angstrom": 4.29, "mean_angstrom": 4.8, "film_atoms": 7, "film_atoms_near_the_least": 2, "near_means_within_angstrom": 0.35}, "Cu–O": {"least_angstrom": 1.98, "mean_angstrom": 2.73, "film_atoms": 7, "film_atoms_near_the_least": 3, "near_means_within_angstrom": 0.35}, "Cu–Zr": {"least_angstrom": 2.92, "mean_angstrom": 3.13, "film_atoms": 7, "film_atoms_near_the_least": 6, "near_means_within_angstrom": 0.35}}, "in_the_top_angstrom_of_a_cell_of_the_bare_face": "4 O and 2 Zr", "area_angstrom2": 96.1, "film_principal_strains": [0.0401, 0.0224], "angle_as_laid_between_film_shortest_in_plane_bond_and_face_shortest_repeat_degrees": 0.0, "k_mesh": [5, 2, 1], "electron_barrier_with_HSE06_edges_eV": 2.55, "ceramic_HSE06_gap_on_its_mesh_eV": 5.66, "barrier_range_over_the_middle_atoms_eV": 0.12, "barrier_definition": "The bulk's HSE06 conduction edge, lined up on the electrostatic potential at the slab's middle atoms, less the slab's r²SCAN+rVV10 Fermi level. The range is the span of those atoms' line-ups. That span is between single sites of a thin, relaxed slab, and isn't the mean's error. In 173 test designs the innermost atoms alone moved the mean by at most about 0.25 eV.", "bulk_HSE06_and_r2SCAN_edges_seconds_on_16_CPUs": 69, "crystals": ["CaZrO₃ is indexed in Pnma, with a = 5.755 Å, b = 7.991 Å, c = 5.565 Å, as DFT relaxed it. It started from the Crystallography Open Database's entry 1532747, which PET-MAD relaxed first.", "CuAu is indexed in P4/mmm, with a = 2.845 Å, c = 3.533 Å, as DFT relaxed it. It started from the Crystallography Open Database's entry 9004223, which PET-MAD relaxed first."], "structure_relaxed_by_PET_MAD": {"cell_angstrom": [[5.565, 0.0, 0.0], [0.0, 17.266, 0.0], [0.0, 0.0, 34.183]], "elements": ["Ca", "Ca", "Ca", "Ca", "Ca", "Ca", "O", "O", "O", "O", "O", "O", "O", "O", "O", "O", "O", "O", "Zr", "Zr", "Zr", "Zr", "Zr", "Zr", "O", "O", "O", "O", "O", "O", "Ca", "Ca", "Ca", "Ca", "Ca", "Ca", "O", "O", "O", "O", "O", "O", "O", "O", "O", "O", "O", "O", "Zr", "Zr", "Zr", "Zr", "Zr", "Zr", "O", "O", "O", "O", "O", "O", "Ca", "Ca", "Ca", "Ca", "Ca", "Ca", "O", "O", "O", "O", "O", "O", "O", "O", "O", "O", "O", "O", "Zr", "Zr", "Zr", "Zr", "Zr", "Zr", "O", "O", "O", "O", "O", "O", "Ca", "Ca", "Ca", "Ca", "Ca", "Ca", "O", "O", "O", "O", "O", "O", "O", "O", "O", "O", "O", "O", "Zr", "Zr", "Zr", "Zr", "Zr", "Zr", "O", "O", "O", "O", "O", "O", "Cu", "Cu", "Cu", "Cu", "Cu", "Cu", "Cu", "Au", "Au", "Au", "Au", "Au", "Au", "Au", "Cu", "Cu", "Cu", "Cu", "Cu", "Cu", "Cu", "Au", "Au", "Au", "Au", "Au", "Au", "Au", "Cu", "Cu", "Cu", "Cu", "Cu", "Cu", "Cu", "Au", "Au", "Au", "Au", "Au", "Au", "Au", "Cu", "Cu", "Cu", "Cu", "Cu", "Cu", "Cu", "Au", "Au", "Au", "Au", "Au", "Au", "Au"], "positions_angstrom": [[2.917, 0.357, 5.663], [2.917, 6.112, 5.663], [2.917, 11.867, 5.663], [5.43, 3.235, 5.663], [5.43, 8.99, 5.663], [5.43, 14.745, 5.663], [3.323, 2.582, 5.5], [3.323, 8.337, 5.5], [3.323, 14.093, 5.5], [5.023, 5.46, 5.5], [5.023, 11.215, 5.5], [5.023, 16.97, 5.5], [1.742, 4.65, 7.01], [1.742, 10.406, 7.01], [1.742, 16.161, 7.01], [1.04, 1.773, 7.01], [1.04, 7.528, 7.01], [1.04, 13.284, 7.01], [2.763, 2.894, 7.43], [2.763, 8.65, 7.43], [2.763, 14.405, 7.43], [0.019, 0.017, 7.43], [0.019, 5.772, 7.43], [0.019, 11.528, 7.43], [3.821, 1.076, 7.862], [3.821, 6.832, 7.862], [3.821, 12.587, 7.862], [4.525, 3.954, 7.862], [4.525, 9.709, 7.862], [4.525, 15.465, 7.862], [2.85, 5.451, 9.476], [2.85, 11.206, 9.476], [2.85, 16.962, 9.476], [5.496, 2.574, 9.476], [5.496, 8.329, 9.476], [5.496, 14.084, 9.476], [2.183, 3.121, 9.471], [2.183, 8.876, 9.471], [2.183, 14.632, 9.471], [0.599, 0.243, 9.471], [0.599, 5.999, 9.471], [0.599, 11.754, 9.471], [4.468, 4.028, 11.0], [4.468, 9.783, 11.0], [4.468, 15.539, 11.0], [3.879, 1.15, 11.0], [3.879, 6.906, 11.0], [3.879, 12.661, 11.0], [0.003, 17.264, 11.458], [0.003, 5.753, 11.458], [0.003, 11.509, 11.458], [2.779, 2.876, 11.458], [2.779, 8.631, 11.458], [2.779, 14.386, 11.458], [1.096, 1.729, 11.929], [1.096, 7.484, 11.929], [1.096, 13.24, 11.929], [1.687, 4.607, 11.929], [1.687, 10.362, 11.929], [1.687, 16.117, 11.929], [2.708, 0.301, 13.484], [2.695, 6.049, 13.492], [2.704, 11.807, 13.482], [0.077, 3.178, 13.484], [0.072, 8.924, 13.484], [0.085, 14.685, 13.499], [3.39, 2.633, 13.465], [3.381, 8.389, 13.472], [3.39, 14.139, 13.474], [4.95, 5.51, 13.465], [4.96, 11.267, 13.474], [4.964, 17.014, 13.471], [1.656, 4.577, 15.011], [1.676, 10.346, 15.001], [1.68, 16.095, 15.0], [1.119, 1.696, 14.981], [1.096, 7.467, 15.011], [1.122, 13.213, 15.042], [2.787, 2.88, 15.463], [2.785, 8.634, 15.468], [2.807, 14.408, 15.468], [5.562, 0.014, 15.463], [5.534, 5.763, 15.468], [5.558, 11.502, 15.466], [3.876, 1.131, 15.905], [3.837, 6.884, 15.92], [3.891, 12.661, 15.943], [4.467, 4.009, 15.924], [4.474, 9.766, 15.917], [4.5, 15.524, 15.915], [2.835, 5.478, 17.57], [2.88, 11.255, 17.517], [2.885, 17.017, 17.541], [5.461, 2.637, 17.567], [5.472, 8.374, 17.575], [5.489, 14.101, 17.546], [2.193, 3.043, 17.485], [2.184, 8.916, 17.493], [2.203, 14.683, 17.491], [0.609, 0.262, 17.5], [0.543, 5.967, 17.468], [0.581, 11.652, 17.51], [4.354, 4.16, 18.99], [4.309, 9.957, 18.952], [4.408, 15.678, 18.934], [3.97, 1.291, 18.939], [3.945, 7.04, 18.954], [3.942, 12.802, 18.968], [0.027, 17.256, 19.435], [0.028, 5.739, 19.447], [0.005, 11.502, 19.459], [2.733, 2.859, 19.46], [2.728, 8.597, 19.44], [2.731, 14.388, 19.442], [0.995, 1.844, 19.879], [1.044, 7.535, 19.649], [1.047, 13.318, 19.608], [1.724, 4.674, 19.64], [1.577, 10.304, 20.002], [1.8, 16.278, 19.846], [6.975, 9.825, 21.962], [8.782, 24.323, 22.175], [10.967, 12.002, 22.287], [7.772, 16.688, 21.797], [9.391, 14.502, 22.212], [6.307, 19.31, 21.86], [10.23, 21.947, 22.193], [8.31, 12.138, 22.104], [9.745, 9.536, 22.121], [6.47, 14.376, 22.188], [9.098, 19.421, 22.186], [10.43, 16.901, 22.234], [7.441, 21.867, 22.133], [5.876, 24.373, 22.131], [8.674, 10.613, 24.278], [10.284, 25.355, 24.289], [7.118, 13.031, 24.313], [9.523, 18.022, 24.387], [11.108, 15.518, 24.345], [7.925, 20.457, 24.292], [6.307, 22.933, 24.281], [5.907, 10.522, 24.318], [7.514, 25.432, 24.22], [9.859, 13.061, 24.382], [6.769, 17.991, 24.155], [8.267, 15.589, 24.276], [10.785, 20.407, 24.252], [9.057, 22.887, 24.351], [6.336, 9.109, 26.467], [7.926, 23.908, 26.467], [10.311, 11.575, 26.467], [7.131, 16.508, 26.467], [8.721, 14.042, 26.467], [11.106, 18.975, 26.467], [9.516, 21.441, 26.467], [7.528, 11.575, 26.467], [9.118, 9.109, 26.467], [5.938, 14.042, 26.467], [8.323, 18.975, 26.467], [9.913, 16.508, 26.467], [6.733, 21.442, 26.467], [10.708, 23.908, 26.467], [7.9, 10.079, 28.683], [9.49, 24.878, 28.683], [6.31, 12.546, 28.683], [8.695, 17.479, 28.683], [10.284, 15.012, 28.683], [7.105, 19.945, 28.683], [11.08, 22.412, 28.683], [10.682, 10.079, 28.683], [6.707, 24.878, 28.683], [9.092, 12.546, 28.683], [5.912, 17.479, 28.683], [7.502, 15.012, 28.683], [9.887, 19.945, 28.683], [8.297, 22.412, 28.683]]}, "structure_relaxed_by_DFT": {"cell_angstrom": [[5.565, 0.0, 0.0], [0.0, 17.266, 0.0], [0.0, 0.0, 34.183]], "elements": ["Ca", "Ca", "Ca", "Ca", "Ca", "Ca", "O", "O", "O", "O", "O", "O", "O", "O", "O", "O", "O", "O", "Zr", "Zr", "Zr", "Zr", "Zr", "Zr", "O", "O", "O", "O", "O", "O", "Ca", "Ca", "Ca", "Ca", "Ca", "Ca", "O", "O", "O", "O", "O", "O", "O", "O", "O", "O", "O", "O", "Zr", "Zr", "Zr", "Zr", "Zr", "Zr", "O", "O", "O", "O", "O", "O", "Ca", "Ca", "Ca", "Ca", "Ca", "Ca", "O", "O", "O", "O", "O", "O", "O", "O", "O", "O", "O", "O", "Zr", "Zr", "Zr", "Zr", "Zr", "Zr", "O", "O", "O", "O", "O", "O", "Ca", "Ca", "Ca", "Ca", "Ca", "Ca", "O", "O", "O", "O", "O", "O", "O", "O", "O", "O", "O", "O", "Zr", "Zr", "Zr", "Zr", "Zr", "Zr", "O", "O", "O", "O", "O", "O", "Cu", "Cu", "Cu", "Cu", "Cu", "Cu", "Cu", "Au", "Au", "Au", "Au", "Au", "Au", "Au", "Cu", "Cu", "Cu", "Cu", "Cu", "Cu", "Cu", "Au", "Au", "Au", "Au", "Au", "Au", "Au", "Cu", "Cu", "Cu", "Cu", "Cu", "Cu", "Cu", "Au", "Au", "Au", "Au", "Au", "Au", "Au", "Cu", "Cu", "Cu", "Cu", "Cu", "Cu", "Cu", "Au", "Au", "Au", "Au", "Au", "Au", "Au"], "positions_angstrom": [[2.917, 0.357, 5.663], [2.917, 6.112, 5.663], [2.917, 11.867, 5.663], [5.43, 3.235, 5.663], [5.43, 8.99, 5.663], [5.43, 14.745, 5.663], [3.323, 2.582, 5.5], [3.323, 8.337, 5.5], [3.323, 14.093, 5.5], [5.023, 5.46, 5.5], [5.023, 11.215, 5.5], [5.023, 16.97, 5.5], [1.742, 4.65, 7.01], [1.742, 10.406, 7.01], [1.742, 16.161, 7.01], [1.04, 1.773, 7.01], [1.04, 7.528, 7.01], [1.04, 13.284, 7.01], [2.763, 2.894, 7.43], [2.763, 8.65, 7.43], [2.763, 14.405, 7.43], [0.019, 0.017, 7.43], [0.019, 5.772, 7.43], [0.019, 11.528, 7.43], [3.821, 1.076, 7.862], [3.821, 6.832, 7.862], [3.821, 12.587, 7.862], [4.525, 3.954, 7.862], [4.525, 9.709, 7.862], [4.525, 15.465, 7.862], [2.85, 5.451, 9.476], [2.85, 11.206, 9.476], [2.85, 16.962, 9.476], [5.496, 2.574, 9.476], [5.496, 8.329, 9.476], [5.496, 14.084, 9.476], [2.183, 3.121, 9.471], [2.183, 8.876, 9.471], [2.183, 14.632, 9.471], [0.599, 0.243, 9.471], [0.599, 5.999, 9.471], [0.599, 11.754, 9.471], [4.468, 4.028, 11.0], [4.468, 9.783, 11.0], [4.468, 15.539, 11.0], [3.879, 1.15, 11.0], [3.879, 6.906, 11.0], [3.879, 12.661, 11.0], [0.003, 17.264, 11.458], [0.003, 5.753, 11.458], [0.003, 11.509, 11.458], [2.779, 2.876, 11.458], [2.779, 8.631, 11.458], [2.779, 14.386, 11.458], [1.096, 1.729, 11.929], [1.096, 7.484, 11.929], [1.096, 13.24, 11.929], [1.687, 4.607, 11.929], [1.687, 10.362, 11.929], [1.687, 16.117, 11.929], [2.703, 0.306, 13.466], [2.688, 6.052, 13.476], [2.697, 11.809, 13.469], [0.084, 3.178, 13.467], [0.077, 8.927, 13.468], [0.089, 14.689, 13.481], [3.392, 2.643, 13.468], [3.383, 8.391, 13.474], [3.392, 14.144, 13.47], [4.947, 5.515, 13.468], [4.956, 11.269, 13.471], [4.96, 17.024, 13.469], [1.654, 4.584, 15.006], [1.675, 10.35, 15.0], [1.681, 16.104, 14.99], [1.116, 1.707, 14.981], [1.094, 7.471, 15.002], [1.118, 13.219, 15.029], [2.787, 2.884, 15.452], [2.782, 8.63, 15.46], [2.803, 14.408, 15.447], [5.563, 0.013, 15.449], [5.536, 5.765, 15.454], [5.555, 11.505, 15.45], [3.886, 1.148, 15.911], [3.85, 6.896, 15.935], [3.892, 12.67, 15.938], [4.453, 4.029, 15.943], [4.46, 9.777, 15.924], [4.487, 15.535, 15.916], [2.857, 5.467, 17.555], [2.882, 11.244, 17.485], [2.893, 17.007, 17.51], [5.451, 2.619, 17.544], [5.456, 8.372, 17.558], [5.476, 14.093, 17.518], [2.176, 3.05, 17.478], [2.163, 8.895, 17.489], [2.18, 14.677, 17.468], [0.623, 0.254, 17.484], [0.572, 5.977, 17.464], [0.59, 11.66, 17.491], [4.364, 4.14, 18.994], [4.304, 9.95, 18.936], [4.406, 15.661, 18.915], [3.969, 1.27, 18.922], [3.944, 7.031, 18.961], [3.932, 12.792, 18.944], [0.024, 17.242, 19.401], [0.036, 5.73, 19.406], [-0.0, 11.507, 19.42], [2.733, 2.84, 19.424], [2.73, 8.606, 19.42], [2.722, 14.381, 19.392], [0.995, 1.829, 19.889], [1.05, 7.521, 19.727], [1.034, 13.321, 19.631], [1.731, 4.66, 19.688], [1.565, 10.306, 19.989], [1.806, 16.275, 19.854], [6.996, 9.925, 21.936], [8.911, 24.336, 22.174], [11.062, 12.072, 22.281], [7.841, 16.764, 21.743], [9.53, 14.534, 22.188], [6.275, 19.364, 21.827], [10.278, 22.006, 22.199], [8.401, 12.17, 22.082], [9.777, 9.573, 22.097], [6.599, 14.43, 22.161], [9.065, 19.397, 22.184], [10.481, 16.937, 22.225], [7.482, 21.887, 22.092], [5.977, 24.438, 22.066], [8.716, 10.641, 24.252], [10.345, 25.35, 24.24], [7.14, 13.028, 24.265], [9.623, 18.067, 24.376], [11.164, 15.543, 24.307], [7.981, 20.491, 24.267], [6.321, 22.97, 24.213], [5.928, 10.522, 24.266], [7.568, 25.462, 24.142], [9.879, 13.085, 24.324], [6.838, 18.015, 24.09], [8.315, 15.617, 24.2], [10.828, 20.43, 24.181], [9.05, 22.896, 24.302], [6.293, 9.078, 26.382], [7.883, 23.877, 26.382], [10.268, 11.544, 26.382], [7.088, 16.477, 26.382], [8.678, 14.011, 26.382], [11.063, 18.944, 26.382], [9.473, 21.41, 26.382], [7.485, 11.544, 26.382], [9.075, 9.078, 26.382], [5.895, 14.011, 26.382], [8.28, 18.944, 26.382], [9.87, 16.477, 26.382], [6.69, 21.41, 26.382], [10.665, 23.877, 26.382], [7.857, 10.048, 28.598], [9.446, 24.847, 28.598], [6.267, 12.514, 28.598], [8.652, 17.448, 28.598], [10.242, 14.981, 28.598], [7.062, 19.914, 28.598], [11.036, 22.381, 28.598], [10.639, 10.048, 28.598], [6.664, 24.847, 28.598], [9.049, 12.514, 28.598], [5.869, 17.448, 28.598], [7.459, 14.981, 28.598], [9.844, 19.914, 28.598], [8.254, 22.381, 28.598]]}, "run_times": ["search of a film's placings with PET-MAD (176 atoms): 155 s on 16 vCPUs (AMD EPYC).", "r²SCAN+rVV10 relaxation of a slab, 5 runs (56 to 176 atoms): 82 to 1,130 s each on 16 vCPUs (AMD EPYC).", "r²SCAN+rVV10 levels of a slab (176 atoms): 369 s on 16 vCPUs (AMD EPYC)."]}